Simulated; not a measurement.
{"formula": "C2H2AgN7O4", "space_group": "P2_12_12_1", "property": "refractive index and optical absorption", "method": {"name": "r²SCAN+rVV10 by independent particles, moved to HSE06's gap, without excitons, local fields, phonons or spin–orbit coupling", "program": "dft", "known_error": "In our tests on 54 crystals with direct gaps over 1.2 eV, it missed the refractive index measured below the gap by 3% on average, while Abbe numbers were about a quarter too high, and absorption near the edge was often only half the measured."}, "notes": ["Local fields would lower the index and the absorption most for light polarised perpendicular to its layers. In our tests on four layered semiconductors, that index less the one within the layers was 0.2 to 0.6 too high, so a large birefringence may be half the real one, and a small one many times too small or of the wrong sign.", "The remaining notes are on the crystal's structure and ground state.", "r²SCAN+rVV10 puts Cu's and Ag's filled d levels too high, so such a compound's gap is typically 0.6 to 1.1 eV too narrow, and can close."], "structure": {"cell": {"a": 5.563, "b": 8.473, "c": 14.92}, "sites": [["Ag", "4a", 0.2555, 0.0961, 0.439], ["C", "4a", 0.2423, 0.1413, 0.1599], ["C", "4a", 0.2377, 0.7116, 0.6967], ["O", "4a", 0.0633, 0.4105, 0.6814], ["O", "4a", 0.1677, 0.7768, 0.1754], ["O", "4a", 0.2287, 0.488, 0.8607], ["O", "4a", 0.2325, 0.6365, 0.9806], ["N", "4a", 0.0117, 0.0434, 0.0319], ["N", "4a", 0.0142, 0.3053, 0.0789], ["N", "4a", 0.0439, 0.5356, 0.1561], ["N", "4a", 0.091, 0.1587, 0.0897], ["N", "4a", 0.1204, 0.3821, 0.1449], ["N", "4a", 0.1834, 0.4717, 0.4327], ["N", "4a", 0.2268, 0.6363, 0.1711], ["H", "4a", 0.1423, 0.6688, 0.7544], ["H", "4a", 0.1828, 0.9713, 0.6778]], "relaxed_in": "r²SCAN+rVV10", "starting_structure": "a measured one from the Crystallography Open Database"}, "values": {"refractive_index_at_long_wavelengths": 1.86, "electronic_permittivity": 3.44, "refractive_index_at_589_nm": 1.91, "refractive_index_at_589_nm_by_polarisation": {"along a": 1.89, "along b": 2.06, "along c": 1.78}, "birefringence_at_long_wavelengths": 0.25, "birefringence_at_589_nm": 0.287, "abbe_number": 20, "onset_of_direct_absorption_at_1_per_μm_eV": 4.07, "onset_above_band_gap_eV": 0.0, "onset_of_direct_absorption_at_10_per_μm_eV": 4.33, "direct_absorption_at_589_nm_per_μm": 0, "efficiency_of_an_ideal_solar_cell_0.5_μm_thick_by_direct_absorption_percent": 0.0}, "ground_state": {"method": "r²SCAN+rVV10", "program": "dft", "energy_above_hull_meV_per_atom": 803, "magnetic_order": "none"}, "notes_on_the_results": {"notes": ["Every transition is moved up by 1.17 eV, which makes the least direct gap 4.07 eV, as in HSE06. That is also its band gap.", "The transition across r²SCAN+rVV10's least direct gap, at Γ, is weak: its Kane energy 2|p|²/m is 0.23 eV, as a mean over polarisations (0.69 along a, 0.00 along b and 0.00 along c). That is summed over the 2 transitions within about 0.03 eV of the lowest. The first transition at that point whose mean Kane energy is 1 eV or more lies 0.79 eV higher.", "Some polarisation reaches 1 per μm at 4.07 eV, and at 4.17 eV all of them do, a spread of 0.11 eV. By axis, it is first reached at 4.07 eV along a, 4.14 eV along b and 4.17 eV along c.", "Up to 11 eV, the mean ε₂, smoothed by 0.1 eV, has 5 peaks, of which the lowest in energy and the most prominent are 3.6 at 4.6 eV, 3.6 at 5.0 eV, 3.4 at 5.4 eV and 2.4 at 7.1 eV.", "The onsets share the error of HSE06's gap. In our tests on crystals other than halides to which it gave 4 to 6 eV, HSE06 missed 14 measured band gaps by 0.4 eV on average, nearly always too narrow, and 28 edges of absorption by as much, either way."]}, "run_times": {"this_property": ["HSE06 single point with band energies (64 atoms, 18 k-points, bands at 6 k-points): 90 s on 32 vCPUs (AMD EPYC).", "r²SCAN+rVV10 single point with independent-particle optics (64 atoms, 30 k-points, 340 bands, k·p interpolation between the k-points): 83 s on 16 vCPUs (AMD EPYC).", "r²SCAN+rVV10 single point with independent-particle optics (64 atoms, 30 k-points, 1 k-point for the optics, 92 empty bands): 65 s on 16 vCPUs (AMD EPYC).", "Together these used 87 vCPU-minutes."]}}